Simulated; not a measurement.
{"formula": "C19H16AuClN2", "space_group": "Cc", "property": "electric field gradients and quadrupole couplings", "method": {"name": "r²SCAN+rVV10", "program": "dft", "known_error": "These runs use's own PAW data, which differ from the ground state's."}, "notes": ["The gradients are for atoms at rest. Vzz is the tensor's principal value of largest size. A coupling is the size of eQVzz/h, for the isotope's tabulated quadrupole moment Q (Stone, IAEA, INDC(NDS)-0833, 2021). A site's number counts its element's sites in the structure's order.", "Spin–orbit coupling is left out, which can move the gradients at and beside Au. In our tests it moved some heavy elements' by next to nothing, and Bi's in Bi₂Se₃ by over half.", "Our tests had no ²H, and no ¹⁴N in a molecule. Where water or a CH₃, NH₃ or NH₄ group turns, a measured coupling is an average, and can be far smaller.", "The remaining notes are on the crystal's structure and ground state.", "In a crystal of molecules, the gap in r²SCAN+rVV10 was typically 35 to 45% narrower than by G₀W₀ in our tests."], "structure": {"cell": {"a": 9.991, "b": 18.392, "c": 8.828, "beta": 99.62}, "sites": [["N", "4a", -0.0019, 0.1558, 0.0059], ["N", "4a", 0.0287, 0.1797, 0.2475], ["H", "4a", 0.0192, 0.2039, 0.7984], ["H", "4a", 0.0688, 0.253, 0.4311], ["H", "4a", 0.0492, 0.1609, 0.4828], ["H", "4a", 0.0757, 0.4835, 0.0318], ["H", "4a", 0.1372, 0.0458, 0.5227], ["H", "4a", 0.1331, 0.3565, 0.9662], ["H", "4a", 0.1995, 0.1884, 0.4151], ["H", "4a", 0.2161, 0.7932, 0.2164], ["H", "4a", 0.2224, 0.4508, 0.7362], ["H", "4a", 0.2789, 0.3463, 0.4662], ["H", "4a", 0.3193, 0.3168, 0.7769], ["H", "4a", 0.335, 0.0415, 0.4043], ["H", "4a", 0.338, 0.2977, 0.1127], ["H", "4a", 0.3996, 0.4499, 0.9524], ["H", "4a", 0.4365, 0.1528, 0.6802], ["H", "4a", 0.4959, 0.0282, 0.7778], ["Au", "4a", 0.2962, 0.1616, 0.1447], ["C", "4a", 0.0183, 0.1484, 0.8434], ["C", "4a", 0.0892, 0.0048, 0.4429], ["C", "4a", 0.0966, 0.1666, 0.1297], ["C", "4a", 0.0904, 0.1968, 0.4038], ["C", "4a", 0.1505, 0.1129, 0.8262], ["C", "4a", 0.1661, 0.4571, 0.0923], ["C", "4a", 0.182, 0.0415, 0.8776], ["C", "4a", 0.1983, 0.3862, 0.0559], ["C", "4a", 0.2425, 0.1519, 0.755], ["C", "4a", 0.2492, 0.4944, 0.2079], ["C", "4a", 0.3094, 0.0131, 0.8624], ["C", "4a", 0.3144, 0.3539, 0.1365], ["C", "4a", 0.3658, 0.1218, 0.7355], ["C", "4a", 0.3686, 0.4632, 0.2879], ["C", "4a", 0.371, 0.3381, 0.5467], ["C", "4a", 0.3995, 0.0521, 0.7909], ["C", "4a", 0.3907, 0.3235, 0.6991], ["C", "4a", 0.3994, 0.3911, 0.252], ["C", "4a", 0.453, 0.4929, 0.9029], ["Cl", "4a", 0.0293, 0.3435, 0.6664]], "relaxed_in": "r²SCAN+rVV10", "starting_structure": "a measured one from the Crystallography Open Database"}, "values": {"sites": {"N1": {"Vzz_1e21_V_per_m2": -5.04, "asymmetry": 0.1, "isotope": "14N", "quadrupole_coupling_size_MHz": 2.49, "highest_NQR_line_MHz": 1.93}, "N2": {"Vzz_1e21_V_per_m2": -4.68, "asymmetry": 0.06, "isotope": "14N", "quadrupole_coupling_size_MHz": 2.31, "highest_NQR_line_MHz": 1.77}, "H1": {"Vzz_1e21_V_per_m2": 2.39, "asymmetry": 0.03, "isotope": "2H", "quadrupole_coupling_size_MHz": 0.165, "highest_NQR_line_MHz": 0.125}, "H2": {"Vzz_1e21_V_per_m2": 2.54, "asymmetry": 0.08, "isotope": "2H", "quadrupole_coupling_size_MHz": 0.176, "highest_NQR_line_MHz": 0.135}, "H3": {"Vzz_1e21_V_per_m2": 2.65, "asymmetry": 0.08, "isotope": "2H", "quadrupole_coupling_size_MHz": 0.183, "highest_NQR_line_MHz": 0.141}, "H4": {"Vzz_1e21_V_per_m2": 2.75, "asymmetry": 0.05, "isotope": "2H", "quadrupole_coupling_size_MHz": 0.19, "highest_NQR_line_MHz": 0.145}, "H5": {"Vzz_1e21_V_per_m2": 2.7, "asymmetry": 0.08, "isotope": "2H", "quadrupole_coupling_size_MHz": 0.186, "highest_NQR_line_MHz": 0.144}, "H6": {"Vzz_1e21_V_per_m2": 2.68, "asymmetry": 0.06, "isotope": "2H", "quadrupole_coupling_size_MHz": 0.185, "highest_NQR_line_MHz": 0.142}, "H7": {"Vzz_1e21_V_per_m2": 2.63, "asymmetry": 0.08, "isotope": "2H", "quadrupole_coupling_size_MHz": 0.182, "highest_NQR_line_MHz": 0.14}, "H8": {"Vzz_1e21_V_per_m2": 2.73, "asymmetry": 0.06, "isotope": "2H", "quadrupole_coupling_size_MHz": 0.188, "highest_NQR_line_MHz": 0.144}, "H9": {"Vzz_1e21_V_per_m2": 2.72, "asymmetry": 0.06, "isotope": "2H", "quadrupole_coupling_size_MHz": 0.188, "highest_NQR_line_MHz": 0.144}, "H10": {"Vzz_1e21_V_per_m2": 2.86, "asymmetry": 0.09, "isotope": "2H", "quadrupole_coupling_size_MHz": 0.197, "highest_NQR_line_MHz": 0.153}, "H11": {"Vzz_1e21_V_per_m2": 2.84, "asymmetry": 0.09, "isotope": "2H", "quadrupole_coupling_size_MHz": 0.196, "highest_NQR_line_MHz": 0.152}, "H12": {"Vzz_1e21_V_per_m2": 2.74, "asymmetry": 0.08, "isotope": "2H", "quadrupole_coupling_size_MHz": 0.189, "highest_NQR_line_MHz": 0.146}, "H13": {"Vzz_1e21_V_per_m2": 2.64, "asymmetry": 0.08, "isotope": "2H", "quadrupole_coupling_size_MHz": 0.183, "highest_NQR_line_MHz": 0.141}, "H14": {"Vzz_1e21_V_per_m2": 2.71, "asymmetry": 0.08, "isotope": "2H", "quadrupole_coupling_size_MHz": 0.187, "highest_NQR_line_MHz": 0.144}, "H15": {"Vzz_1e21_V_per_m2": 2.76, "asymmetry": 0.06, "isotope": "2H", "quadrupole_coupling_size_MHz": 0.191, "highest_NQR_line_MHz": 0.146}, "H16": {"Vzz_1e21_V_per_m2": 2.76, "asymmetry": 0.06, "isotope": "2H", "quadrupole_coupling_size_MHz": 0.191, "highest_NQR_line_MHz": 0.146}, "Au": {"Vzz_1e21_V_per_m2": -63.1, "asymmetry": 0.08, "Vzz_axis": "towards a neighbouring C", "isotope": "197Au", "quadrupole_coupling_size_MHz": 834, "highest_NQR_line_MHz": 418}, "C1": {"Vzz_1e21_V_per_m2": 3.55, "asymmetry": 0.2}, "C2": {"Vzz_1e21_V_per_m2": 2.9, "asymmetry": 0.44}, "C3": {"Vzz_1e21_V_per_m2": -3.09, "asymmetry": 0.3}, "C4": {"Vzz_1e21_V_per_m2": 3.68, "asymmetry": 0.08}, "C5": {"Vzz_1e21_V_per_m2": 2.42, "asymmetry": 0.67}, "C6": {"Vzz_1e21_V_per_m2": 3.37, "asymmetry": 0.1}, "C7": {"Vzz_1e21_V_per_m2": 2.99, "asymmetry": 0.18}, "C8": {"Vzz_1e21_V_per_m2": 3.34, "asymmetry": 0.03}, "C9": {"Vzz_1e21_V_per_m2": 3.04, "asymmetry": 0.21}, "C10": {"Vzz_1e21_V_per_m2": 3.35, "asymmetry": 0.15}, "C11": {"Vzz_1e21_V_per_m2": 3.16, "asymmetry": 0.22}, "C12": {"Vzz_1e21_V_per_m2": 3.18, "asymmetry": 0.16}, "C13": {"Vzz_1e21_V_per_m2": 3.1, "asymmetry": 0.17}, "C14": {"Vzz_1e21_V_per_m2": 2.98, "asymmetry": 0.19}, "C15": {"Vzz_1e21_V_per_m2": -2.56, "asymmetry": 0.29}, "C16": {"Vzz_1e21_V_per_m2": 3.44, "asymmetry": 0.05}, "C17": {"Vzz_1e21_V_per_m2": -2.35, "asymmetry": 0.37}, "C18": {"Vzz_1e21_V_per_m2": 2.35, "asymmetry": 0.68}, "C19": {"Vzz_1e21_V_per_m2": 2.92, "asymmetry": 0.46}, "Cl": {"Vzz_1e21_V_per_m2": 14.6, "asymmetry": 0.03, "isotope": "35Cl", "quadrupole_coupling_size_MHz": 28.8, "highest_NQR_line_MHz": 14.4}}}, "ground_state": {"method": "r²SCAN+rVV10", "program": "dft", "energy_above_hull_meV_per_atom": 210, "magnetic_order": "none"}, "notes_on_the_results": {"notes": ["Among the atoms of Au, Vzz lies along 2 different directions.", "By Löwdin's projections in the DFT code, Au's d orbitals hold 9.59 electrons, and dxy + dx²−y² − (dxz + dyz)/2 − dz² is +0.33, with z along the axis of Vzz. These counts move charge from anions to cations, so they compare only between sites with like neighbours, and to about 0.03 electron. A positive imbalance makes Vzz more positive, but uneven p orbitals, which aren't counted, often outweigh it.", "The gradient at Au is less sure than the known error says. Those of linear gold(I) were 11 to 38% too small, and those of square-planar gold(III) up to 1.9 mm/s off, most of all where the measured one is near zero."]}, "run_times": {"this_property": ["r²SCAN+rVV10 single point with electric field gradients (78 atoms, 60 k-points): 6.0 min on 4 vCPUs (Intel Xeon).", "r²SCAN+rVV10 single point (78 atoms, 60 k-points): 44 s on 16 vCPUs (AMD EPYC).", "Together these used 36 vCPU-minutes."]}}